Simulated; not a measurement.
{"formula": "CaCu3Pt4O12", "space_group": "Im-3", "property": "infrared spectrum", "method": {"name": "r²SCAN, from the harmonic vibrations at Γ and the Born charges, with those charges from Berry phases, and with the electronic permittivity in PBEsol+U (U = 7 eV on Cu)", "program": "dft", "known_error": "In our tests of r²SCAN on 200 measured infrared and Raman lines of 41 crystals, half of the frequencies were within 1.6% and nine in ten within 7%, soft ones worst, but no intensity was compared with a measurement; none of those tests was on a magnet."}, "notes": ["By symmetry, the optical modes are 2Ag + 2Eg + 4Tg, seen in Raman spectra alone; 11Tu, seen in infrared spectra alone; and 2Au + 2Eu, seen in neither.", "Only a few kinds of bond are examined in naming a mode's motion, so it may also stretch others.", "The magnetic order has less symmetry than the atoms, and the modes are averaged over its domains, so any splitting that it causes is left out.", "The lines are at their harmonic, transverse frequencies, and a negative one is imaginary. Stability away from Γ wasn't calculated. Intensities are areas, averaged over directions and for a mole of the formula as it's written. A relative one has the largest as 100, and is null where symmetry forbids the line. Only the main shares of the kinetic energy are given.", "The values leave out spin–orbit coupling.", "The remaining notes are on the crystal's structure and ground state.", "The measured crystal that matches it was made under high pressure, and may be only metastable at normal pressure.", "r²SCAN binds monovalent Cu in oxides too weakly against divalent Cu and the metal, by about 0.1 eV for each Cu atom in our test against measurement. So it makes Cu₂O unstable against CuO and Cu, though the real one is stable.", "A non-collinear magnetic order, of which none was calculated, may be lower.", "r²SCAN can choose the wrong magnetic order, or give one to a crystal that really has none."], "caution": "Some of these results are doubtful; see the notes after them.", "structure": {"cell": {"a": 7.503}, "sites": [["Ca", "2a", 0, 0, 0], ["Cu", "6b", 0, 0.5, 0.5], ["Pt", "8c", 0.25, 0.25, 0.25], ["O", "24g", 0, 0.1687, 0.3062]], "relaxed_in": "r²SCAN", "starting_structure": "a measured one from the Crystallography Open Database"}, "values": {"infrared_active_lines": 11, "strongest_line_cm-1": null, "as_calculated_for_the_unstable_structure": {"strongest_line_cm-1": 632, "its_intensity_km_per_mol": 6347, "total_intensity_km_per_mol": 9284, "highest_polar_longitudinal_frequency_cm-1": 670, "lines": [{"frequency_cm-1": -72, "symmetry": "Tg", "relative_intensity": null, "raman_active": true, "kinetic_energy": "O 100%"}, {"frequency_cm-1": 128, "symmetry": "Tu", "relative_intensity": 0, "raman_active": false, "kinetic_energy": "Cu 54%, Pt 27%"}, {"frequency_cm-1": 135, "symmetry": "Eu", "relative_intensity": null, "raman_active": false, "kinetic_energy": "Pt 92%"}, {"frequency_cm-1": 136, "symmetry": "Tu", "relative_intensity": 5, "raman_active": false, "kinetic_energy": "Ca 44%, Pt 32%, Cu 17%"}, {"frequency_cm-1": 136, "symmetry": "Au", "relative_intensity": null, "raman_active": false, "kinetic_energy": "Pt 91%"}, {"frequency_cm-1": 173, "symmetry": "Tu", "relative_intensity": 1, "raman_active": false, "kinetic_energy": "Cu 49%, Ca 24%, O 21%"}, {"frequency_cm-1": 190, "symmetry": "Tu", "relative_intensity": 7, "raman_active": false, "kinetic_energy": "Pt 39%, Cu 27%, O 22%"}, {"frequency_cm-1": 226, "symmetry": "Tu", "relative_intensity": 4, "raman_active": false, "kinetic_energy": "O 49%, Pt 33%, Cu 15%"}, {"frequency_cm-1": 234, "symmetry": "Tu", "relative_intensity": 0, "raman_active": false, "kinetic_energy": "O 60%, Pt 29%"}, {"frequency_cm-1": 243, "symmetry": "Eg", "relative_intensity": null, "raman_active": true, "kinetic_energy": "O 100%"}, {"frequency_cm-1": 273, "symmetry": "Tu", "relative_intensity": 5, "raman_active": false, "kinetic_energy": "Cu 58%, Pt 40%"}, {"frequency_cm-1": 318, "symmetry": "Tu", "relative_intensity": 9, "raman_active": false, "kinetic_energy": "Cu 46%, O 34%, Pt 17%"}, {"frequency_cm-1": 331, "symmetry": "Ag", "relative_intensity": null, "raman_active": true, "kinetic_energy": "O 100%"}, {"frequency_cm-1": 483, "symmetry": "Tg", "relative_intensity": null, "raman_active": true, "kinetic_energy": "O 100%", "motion": "stretches Cu–O"}, {"frequency_cm-1": 532, "symmetry": "Ag", "relative_intensity": null, "raman_active": true, "kinetic_energy": "O 100%", "motion": "stretches Cu–O"}, {"frequency_cm-1": 583, "symmetry": "Eg", "relative_intensity": null, "raman_active": true, "kinetic_energy": "O 100%", "motion": "stretches Cu–O"}, {"frequency_cm-1": 595, "symmetry": "Eu", "relative_intensity": null, "raman_active": false, "kinetic_energy": "O 92%", "motion": "stretches Pt–O"}, {"frequency_cm-1": 611, "symmetry": "Au", "relative_intensity": null, "raman_active": false, "kinetic_energy": "O 91%", "motion": "stretches Pt–O"}, {"frequency_cm-1": 616, "symmetry": "Tu", "relative_intensity": 10, "raman_active": false, "kinetic_energy": "O 93%", "motion": "stretches Cu–O and Pt–O"}, {"frequency_cm-1": 632, "symmetry": "Tu", "relative_intensity": 100, "raman_active": false, "kinetic_energy": "O 91%", "motion": "stretches Pt–O"}, {"frequency_cm-1": 644, "symmetry": "Tg", "relative_intensity": null, "raman_active": true, "kinetic_energy": "O 100%", "motion": "stretches Pt–O"}, {"frequency_cm-1": 654, "symmetry": "Tu", "relative_intensity": 5, "raman_active": false, "kinetic_energy": "O 91%", "motion": "stretches Cu–O"}, {"frequency_cm-1": 654, "symmetry": "Tg", "relative_intensity": null, "raman_active": true, "kinetic_energy": "O 100%", "motion": "stretches Pt–O"}]}}, "ground_state": {"method": "r²SCAN", "program": "dft", "energy_above_hull_meV_per_atom": 38, "magnetic_order": "antiferromagnetic"}, "notes_on_the_results": {"notes": ["HSE06 gave no electronic permittivity. The response to a field didn't converge with the k-points of our usual mesh, and no finer one was run. So PBEsol stood in for HSE06, with a U of 7 eV on Cu. In our tests PBEsol+U's value was 8 to 34% above HSE06's in seven magnets, and 81% in one with a narrow gap, so it doesn't compare well with another crystal's in HSE06.", "No line or strength counts as a value, since the structure is unstable.", "The Born charges, as means over directions and each element's atoms, are 2.67 for Ca, 1.84 for Cu, 2.56 for Pt and −1.54 for O. A line's dipole needn't follow from the mean Born charges, since their principal values run from 0.55 to 2.56 for Cu, from 1.96 to 3.76 for Pt and from −3.05 to −0.63 for O. A flat surface's strongest phonon polariton, at which the permittivity is −1, lies at 667 cm⁻¹.", "An imaginary frequency means that in r²SCAN the crystal would distort along that vibration. Moving the atoms along the vibration at 72i cm⁻¹ would lower the space group to R-3 or C2/m, or further, depending on how its components are combined.", "The remaining notes are on the crystal's structure and ground state.", "Without a U, the gap in r²SCAN of a compound with moments on an open d shell can be several times too narrow."]}, "run_times": {"this_property": ["r²SCAN finite-difference Γ-point phonons with their ground state (40 atoms, 96 k-points, spin-polarised): 5.7 h on 16 vCPUs (AMD EPYC).", "r²SCAN single point with Berry-phase polarisation, 69 runs (40 atoms, 144 k-points, spin-polarised): 8.0 to 28 min each on 16 vCPUs, summing to 15 h.", "HSE06 single point (40 atoms, 18 k-points, spin-polarised): 2.5 min on 16 vCPUs (AMD EPYC).", "HSE06 DFPT permittivity and Born charges with their ground state (40 atoms, 18 k-points, spin-polarised): 96 min on 32 vCPUs (AMD EPYC).", "PBEsol+U single point, 3 runs (40 atoms, spin-polarised): from 21 s (30 k-points) to 43 s (96 k-points) on 16 vCPUs (AMD EPYC), summing to 92 s.", "PBEsol+U search for the lowest filling of the orbitals (40 atoms, 9 k-points, spin-polarised, light settings): 59 s on 4 vCPUs (AMD EPYC).", "PBEsol+U single point with band energies, 2 runs (40 atoms, 96 k-points, spin-polarised): 51 s (bands at 5 k-points) and 2.7 min (bands at 102 k-points) on 16 vCPUs (AMD EPYC).", "PBEsol+U DFPT permittivity and Born charges with their ground state (40 atoms, 96 k-points, spin-polarised): 71 min on 32 vCPUs (Intel Xeon).", "Together these used 424 vCPU-hours."]}}